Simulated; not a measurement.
{"film": "amorphous Hf₂Si₂O₅N₂", "guest": "Mn", "charge": "0", "method": "Plane-wave PAW DFT in our DFT code, at Γ, in fixed periodic cells with one added atom of the guest. Many starts were proposed by a learned potential, and r²SCAN found every structure here, with a cutoff of 330 eV, coarse grids and a held total spin. Energies are single points at those structures, with a free spin and the program's search for lower electronic states, in r²SCAN, r²SCAN+rVV10 and PBEsol at 570 eV, and in HSE06 and DD-PBE0 at 510 eV. (The cutoffs are smooth, and the program's warnings quote their upper ends, 10% higher.) Another method may prefer another site, spin or path than r²SCAN's. DD-PBE0 is PBE0 with 1/ε∞ of exact exchange, here 0.27. A full shell with a wide gap was tested for a magnetic state only in r²SCAN. There is no spin–orbit coupling, and no thermal or zero-point term. A cell's highest filled and lowest empty Kohn–Sham levels are given where they lie at the guest, shifted for its images, which can put them outside the gap.", "cells": "The film is modelled by 6 periodic cells, with no surface, which were chosen from 12 for a low energy, a wide gap and few dangling bonds. First the learned potential PET-MAD-S 1.6 quenched them from the melt at a median rate of about 70 K/ps, with springs to keep hot anions from pairing. r²SCAN, in an earlier build of our DFT code, then aged each by keeping whichever of over 100 local disturbances lowered it, and r²SCAN+rVV10 relaxed it to zero stress. This record uses 2 of them.", "check_against_measurements": "This film and charge haven't been checked. In the method's main check, which it missed, singly charged ions' barriers in SiO₂ and As₂Se₃ were about a quarter too low. Six looser comparisons were from 56% too low to 31% too high, and four disputed or doubtful measurements were missed by factors of 2 to 9.", "known_errors": "Cells' barriers scatter by a median 21% of their mean. A missed chain leaves a barrier too high, and a missed site too low. Searched twice as hard from another seed, 11 barriers under 2.8 eV moved by a mean of 7% (37% at worst). Higher ones are usually too high: 11 moved by a mean of 12% (39% at worst), mostly downwards. The RPA, at r²SCAN's structures, differed from 113 full shells' barriers by a mean of 4%, and VASP's r²SCAN from 14 barriers by 1%. In cells four times as large, 9 barriers at charge +1 moved by a mean of 1.4%, and 3 other saddles weren't found again. Real films have rarer and deeper traps, and other defects, than a few small cells do.", "film_alone": {"atoms_in_a_cell": {"Hf": 20, "N": 20, "O": 50, "Si": 20}, "density_g_per_cm3": 6.31, "r²SCAN_permittivity_at_Γ_as_a_median_of_three_cells": {"static": 11.9, "optical": 3.76}, "gap_at_Γ_eV": {"r²SCAN": 3.48, "r²SCAN+rVV10": 3.44, "PBEsol": 3.03, "HSE06": 4.38, "DD-PBE0": 5.3}}, "definitions": "A cell's barrier is the highest top on the lowest chain of hops found that takes the guest from its lowest site to a site at least 10 Å away, and counts from the lowest site. The search, in r²SCAN, pulled the guest from the low sites in many directions, ran elastic bands between some of them, converged the saddles that mattered, and relaxed to both sides of each. The other methods were run only at the first site and r²SCAN's one or two highest tops, so they can miss their own highest. It's that atom's own barrier, with no field and no other defect. The charge is the whole cell's, and the barrier has no correction for its images. The film's strain energy is that of its atoms as they stand, with the guest taken away, over the untouched film. Its lasting change compares the last site with the first, each emptied and relaxed. Two of the film's atoms count as bonded up to 0.33 Å over their covalent radii's sum, unless both are Si, Ge, B or P and they share two or more N, O or C neighbours. A bond is listed as broken or made only if their distance also changes by over 0.5 Å, and a metal's contacts with metals, Si or Ge aren't listed.", "this_charge's_mean_energy_over_the_stablest_at_mid-gap_eV": {"r²SCAN": 1.25, "HSE06": 1.6}, "mean_barrier_eV": {"r²SCAN": 2.28, "r²SCAN+rVV10": 2.29, "PBEsol": 1.93, "HSE06": 2.42, "DD-PBE0": 2.45}, "methods_spread_percent_of_r²SCAN's": 23, "methods_agree_on_the_cells'_order": true, "rates": {"about": "log₁₀ of the rate a second of such a move, from each method's mean barrier, with an assumed prefactor of 10¹³ a second, no field, and the film and the charge unchanged. An error of 0.2 eV is 1.5 powers of ten at 400 °C.", "100 °C": {"r²SCAN": -17.8, "r²SCAN+rVV10": -17.9, "PBEsol": -13.1, "HSE06": -19.7, "DD-PBE0": -20.1, "r²SCAN's_slowest_and_fastest_cells": [-19.5, -16.1]}, "400 °C": {"r²SCAN": -4.1, "r²SCAN+rVV10": -4.1, "PBEsol": -1.4, "HSE06": -5.1, "DD-PBE0": -5.3, "r²SCAN's_slowest_and_fastest_cells": [-5.0, -3.1]}}, "by_cell": {"cell 1": {"search": "254 pulls and 17 bands met 61 sites and 11 converged saddles, in 7,610 force calls, of which the last 4,069 gained little or nothing.", "barrier_eV": {"r²SCAN": 2.16, "r²SCAN+rVV10": 2.19, "PBEsol": 1.83, "HSE06": 2.4, "DD-PBE0": 2.45}, "r²SCAN": {"lowest_site": {"film's_bonds_changed": {"broken": {"Hf–O": 3, "Hf–N": 2, "Si–O": 1}, "made": {"Hf–N": 2, "Hf–O": 6}}, "neighbours_Å": "O 1.96, O 2.13, N 2.15, O 2.34, N 2.63", "guest's_Bader_charge_e": 1.45, "cell's_moment_μB": 5.0, "guest's_Hirshfeld_moment_μB": 4.5, "film's_strain_energy_eV": 5.76, "atoms_within_3.6_Å_of_the_guest_xyz": "O -0.71 1.82 0.17; O 2.07 0.43 -0.27; N -1.15 0.01 -1.82; O 1.07 -1.99 0.61; N -2.07 -1.61 0.16; Si -1.83 -1.55 -1.56; Hf -0.68 -3.00 0.58; O -0.70 -1.84 2.44; Hf 2.68 -1.52 -0.69; N 1.78 0.15 2.73; O -0.68 -2.80 -1.52; O 1.66 -1.67 -2.33; Si -0.40 0.39 -3.35; Hf -2.24 2.07 -1.56; Si -1.31 3.03 1.05; O -3.47 0.57 0.05"}, "highest_top": {"distance_from_the_lowest_site_Å": 10.1, "film's_bonds_changed_since_then": {"broken": {"Hf–N": 1, "Hf–O": 1}, "made": {"Hf–N": 2, "Hf–O": 1, "Si–O": 1}}, "neighbours_Å": "O 2.01, O 2.06, O 2.16, O 2.35, N 2.62, Hf 2.73", "guest's_Bader_charge_e": 1.1, "cell's_moment_μB": 5.0, "guest's_Hirshfeld_moment_μB": 3.99, "film's_strain_energy_eV": 3.42, "atoms_within_3.6_Å_of_the_guest_xyz": "O -0.87 -0.85 1.60; O 1.37 1.32 -0.80; O -1.28 -1.05 -1.39; O 1.80 0.02 1.52; N -0.48 2.39 0.96; Hf -0.92 2.28 -1.19; Hf 1.78 2.10 1.07; Hf 0.69 -1.26 2.75; O 0.98 -1.03 -2.82; Si -0.46 -1.82 -2.59; O -0.06 1.34 -2.90; Si -2.91 -1.45 -1.26; Hf -2.85 -0.59 1.95; N -3.36 0.97 0.63"}, "hops": [{"top_eV": 1.76, "top_is": "the highest point of a pull or a band, as no saddle converged", "neighbours_at_the_top_Å": "O 1.98, O 2.11, N 2.13, N 2.32, N 2.51, Si 2.57", "next_site_eV": 1.36, "neighbours_there_Å": "N 2.00, N 2.00, O 2.00, O 2.07", "guest_moves_Å": 3.4, "film's_largest_move_Å": 0.5}, {"top_eV": 2.13, "neighbours_at_the_top_Å": "O 1.87, O 1.94, O 2.13, N 2.31, N 2.46", "next_site_eV": 0.33, "neighbours_there_Å": "O 2.09, O 2.16, O 2.19, N 2.45, O 2.50, N 2.53", "guest_moves_Å": 3.7, "film's_largest_move_Å": 0.5}, {"top_eV": 2.16, "neighbours_at_the_top_Å": "O 2.01, O 2.06, O 2.16, O 2.35, N 2.62, Hf 2.73", "next_site_eV": 1.64, "neighbours_there_Å": "O 2.09, O 2.10, O 2.13, O 2.61, Hf 2.96", "guest_moves_Å": 3.7, "film's_largest_move_Å": 1.9, "lesser_sites_passed": 5}], "film's_bonds_changed_at_the_end": {"broken": {"Hf–O": 6}, "made": {"Hf–O": 3, "Hf–N": 2, "Si–O": 1}}, "lasting_change_in_the_film_eV": 0.0}}, "cell 2": {"search": "329 pulls and 17 bands met 101 sites and 13 converged saddles, in 10,103 force calls, of which the last 3,783 gained little or nothing.", "barrier_eV": {"r²SCAN": 2.41, "r²SCAN+rVV10": 2.4, "PBEsol": 2.03, "HSE06": 2.43, "DD-PBE0": 2.45}, "r²SCAN": {"lowest_site": {"film's_bonds_changed": {"broken": {"Hf–O": 1}, "made": {"Hf–O": 1}}, "neighbours_Å": "O 2.11, O 2.14, O 2.25, Hf 3.10, Hf 3.20", "guest's_Bader_charge_e": 0.62, "cell's_moment_μB": 5.0, "guest's_Hirshfeld_moment_μB": 4.65, "highest_filled_level": {"over_the_film's_valence_edge_eV": 1.62, "share_on_the_guest": 0.36}, "lowest_empty_level": {"over_the_film's_valence_edge_eV": 3.08, "share_on_the_guest": 0.37}, "film's_strain_energy_eV": 1.9, "atoms_within_3.6_Å_of_the_guest_xyz": "O 0.40 1.89 -0.85; O 0.09 1.36 1.65; O -1.60 0.50 -1.50; Si -0.91 1.99 -1.76; O -2.30 0.49 1.63; Si -1.17 1.08 2.62; O 2.65 1.55 0.15; Hf 1.45 -2.54 1.04; Hf 2.95 -0.19 -1.23; O 2.89 -1.16 0.81; Hf 1.24 2.92 0.92; Si -2.06 -0.76 -2.51; N -0.54 -1.02 -3.32"}, "highest_top": {"distance_from_the_lowest_site_Å": 9.8, "film's_bonds_changed_since_then": {"broken": {"Hf–O": 3, "Hf–N": 1}, "made": {"Hf–O": 3}}, "neighbours_Å": "O 1.90, O 2.00, N 2.04", "guest's_Bader_charge_e": 1.42, "cell's_moment_μB": 5.0, "guest's_Hirshfeld_moment_μB": 4.42, "film's_strain_energy_eV": 6.57, "atoms_within_3.6_Å_of_the_guest_xyz": "O 0.04 -0.12 -1.89; O -1.78 0.21 0.90; N 1.47 1.10 0.88; Si 1.40 -0.84 -2.30; O -0.55 -2.67 0.69; O 1.87 -1.56 1.61; O -0.44 -1.03 2.73; Si 2.82 0.87 -0.17; N -0.25 3.00 -0.25; Hf 1.36 0.12 2.77; Si -1.96 -0.60 2.32; Si 1.31 2.80 0.27; Hf -3.03 0.78 -0.56; N 2.78 -0.11 -1.61; O 1.27 -2.40 -1.74"}, "hops": [{"top_eV": 1.85, "neighbours_at_the_top_Å": "O 2.19, O 2.21, O 2.25, O 2.31, Hf 2.77", "next_site_eV": 1.33, "neighbours_there_Å": "O 2.26, O 2.29, O 2.38, Hf 3.18", "guest_moves_Å": 3.9, "film's_largest_move_Å": 0.7, "lesser_sites_passed": 1}, {"top_eV": 1.75, "neighbours_at_the_top_Å": "O 2.24, O 2.48", "next_site_eV": 1.18, "neighbours_there_Å": "N 2.13, Hf 3.02", "guest_moves_Å": 3.6, "film's_largest_move_Å": 0.2, "lesser_sites_passed": 1}, {"top_eV": 1.98, "top_is": "the highest point of a pull or a band, as no saddle converged", "neighbours_at_the_top_Å": "N 1.88, O 1.95, Hf 2.64", "next_site_eV": 1.28, "neighbours_there_Å": "O 1.87, N 1.94, N 2.52, Hf 2.79", "guest_moves_Å": 2.4, "film's_largest_move_Å": 1.5}, {"top_eV": 2.41, "neighbours_at_the_top_Å": "O 1.90, O 2.00, N 2.04", "next_site_eV": 2.17, "neighbours_there_Å": "O 1.97, O 2.11, O 2.18, N 2.20, O 2.38", "guest_moves_Å": 2.5, "film's_largest_move_Å": 0.3, "lesser_sites_passed": 1}], "film's_bonds_changed_at_the_end": {"broken": {"Hf–O": 3, "Hf–N": 1}, "made": {"Hf–O": 4}}, "lasting_change_in_the_film_eV": 0.0}}}, "doubts": ["Some of these results are doubtful; see the notes after them."], "notes_on_the_results": {"doubts": ["At the highest top in cell 1, in r²SCAN, r²SCAN+rVV10, PBEsol and HSE06, an electron lies in the film, away from the guest.", "At the highest top in cell 2, in r²SCAN, r²SCAN+rVV10, PBEsol, HSE06 and DD-PBE0, an electron lies in the film, away from the guest."]}, "run_times": ["further relaxations at one charge, in r²SCAN at the searches' cutoff, in our DFT code, 2 runs (111 atoms): 126 to 206 s each on one H100.", "a stretch of the search for hops, in r²SCAN at the searches' cutoff, in our DFT code, 2 runs (111 atoms): 1,879 to 2,772 s each on one H100.", "bands that could complete a lower chain, in r²SCAN at the searches' cutoff, in our DFT code, 2 runs (111 atoms): 60 to 107 s each on one H100.", "single points in r²SCAN, with the search for lower states, in our DFT code, 5 runs (110 to 111 atoms): 697 to 1,217 s each on 8 vCPUs (AMD EPYC 9755).", "single points in r²SCAN, then r²SCAN+rVV10, then PBEsol, with the search for lower states, in our DFT code, 5 runs (111 atoms): 382 to 759 s each on 8 vCPUs (AMD EPYC 9755).", "single points in HSE06, then DD-PBE0, with the search for lower states, in our DFT code, 5 runs (111 atoms): 38 to 60 s each on one H100.", "relaxations of the film with the guest taken out, in r²SCAN at the searches' cutoff, in our DFT code, 2 runs (110 atoms): 601 to 851 s each on 4 vCPUs (AMD EPYC 9755)."]}